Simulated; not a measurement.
{"formula": "BaZnSnS4", "space_group": "Fdd2", "property": "point defect", "of": {"defect": "N on S's site", "site": ["S", "16b", 0.0277, 0.3759, 0.6327]}, "method": {"name": "DD-RSH-CAM supercell at one k-point, with the atoms held where r²SCAN+rVV10 left them after a search in PBEsol, and corrected for its size", "program": "VASP 6.6.1, with our DFT code for the band gap and the permittivities, and pydefect 0.10.1 for the correction", "known_error": "Four deep acceptors' levels were 0.4 to 1.2 eV deeper than measured."}, "notes": ["Only the nearest neighbours are listed, so longer bonds may be left out.", "The remaining notes are on the crystal's structure and ground state.", "The gap in r²SCAN+rVV10 is typically 20 to 30% too narrow, by our tests."], "caution": "Some of these results are doubtful; see the notes after them.", "values": {"host_band_gap_eV": 4.17, "stable_charges": [3, 2, 0, -1], "transition_levels": [{"charges": "+3/+2", "above_valence_band_eV": 0.03, "below_conduction_band_eV": 4.14}, {"charges": "+2/0", "above_valence_band_eV": 1.16, "below_conduction_band_eV": 3.01}, {"charges": "0/-1", "above_valence_band_eV": 1.86, "below_conduction_band_eV": 2.31}]}, "structure": {"cell": {"a": 21.391, "b": 21.868, "c": 12.689}, "sites": [["Ba", "8a", 0, 0, 0.0034], ["Ba", "8a", 0, 0, 0.5], ["Ba", "16b", 0.001, 0.2482, 0.0019], ["Zn", "16b", 0.0723, 0.1253, 0.2143], ["Zn", "16b", 0.1115, 0.1246, 0.7501], ["Sn", "16b", 0.0701, 0.375, 0.2917], ["Sn", "16b", 0.1132, 0.3757, 0.752], ["S", "16b", 0.0277, 0.3759, 0.6327], ["S", "16b", 0.0327, 0.124, 0.8718], ["S", "16b", 0.0457, 0.1261, 0.3886], ["S", "16b", 0.0482, 0.3742, 0.1083], ["S", "16b", 0.1248, 0.4573, 0.3776], ["S", "16b", 0.1263, 0.4569, 0.8791], ["S", "16b", 0.125, 0.0431, 0.1294], ["S", "16b", 0.1245, 0.0432, 0.6266]], "relaxed_in": "r²SCAN+rVV10", "starting_structure": "a measured one from the Crystallography Open Database"}, "ground_state": {"method": "r²SCAN+rVV10", "program": "our DFT code", "energy_above_hull_meV_per_atom": 10, "magnetic_order": "none"}, "notes_on_the_results": {"notes": ["Charges from +3 to −1 were calculated, in a supercell of 56 atoms whose images lie 12.4 Å apart. There, at one mean-value k-point, away from Γ, VASP relaxed 21 defect structures with PBEsol, and then, with r²SCAN+rVV10, the best at each charge that the defect held. A relaxation stops, often at its first step in the second functional, once it is predicted to gain under 4 meV more in the first or 8 meV in the second, and that gain is counted. One that runs out of steps may have up to 50 meV left. The size correction (after Kumagai and Oba) uses a static permittivity of 7.5 to 9.1 by axis. Of three sites it is on the one that is lowest at a charge of −1, by 0.16 and 0.48 eV in PBEsol. Its other charges were started only there, and on another site its levels may differ. Of the eight sites that S has, only three were calculated.", "VASP then ran DD-RSH-CAM on five of the defect's structures and on the perfect cell, with the atoms held. Those are the states that were stable in r²SCAN or might become so, and the hybrid hasn't tested any other charge. The valence-band top is the perfect cell's highest level, moved by r²SCAN's step from its k-point to the true top, and the gap of 4.2 eV is DD-RSH-CAM's by our DFT code. These values leave out spin–orbit coupling, which narrows the ground state's gap by 0.02 eV. DD-RSH-CAM's share of exact exchange falls from 100% at short range to 20% at long range, which is the inverse of the crystal's electronic permittivity, and is half way between at 0.4 Å.", "As the Fermi level rises through the gap, the defect's charge goes from +3 to +2, then 0, then −1. (+3/+2) lies 0.03 eV above the valence-band top and 4.14 eV below the conduction-band bottom. (+2/0) lies 1.16 eV above the valence-band top and 3.01 eV below the conduction-band bottom. It takes more than one electron at once (negative U), and there the charge +1 lies 0.95 eV higher. (0/−1) lies 1.86 eV above the valence-band top and 2.31 eV below the conduction-band bottom.", "Counting from the valence-band top, the study from r²SCAN+rVV10's energies, in HSE06's gap of 3.4 eV, has (+2/0) at 0.57 eV; (0/−1) at 1.15 eV. That puts (+2/0) 2.85 eV and (0/−1) 2.26 eV below HSE06's conduction-band bottom.", "At a charge of −1, it has 1 Zn at 1.96 Å, 1 Sn at 1.98 Å and 2 Ba at 2.86 Å, where S had 1 Sn at 2.37 Å, 1 Zn at 2.38 Å and 2 Ba at 3.23 Å. At a charge of 0, with one unpaired electron and 86% of the atoms' spin on one N, it has 1 Zn at 1.98 Å, 1 Sn at 2.06 Å and 2 Ba at 3.16 to 3.21 Å, where S had 1 Sn at 2.37 Å, 1 Zn at 2.38 Å and 2 Ba at 3.23 Å. At a charge of +2, with one unpaired electron and 88% of the atoms' spin on one N and one S, it has 1 S at 1.67 Å, 1 Zn at 2.03 Å and 1 Sn at 2.10 Å, where S had 1 Sn at 2.37 Å, 1 Zn at 2.38 Å and 2 Ba at 3.23 Å (of which 2 Ba are now 3.67 to 3.71 Å away), and lies 0.4 Å off the site, and one S atom has moved 2.7 Å towards the defect's site. At a charge of +3, it has 1 S at 1.62 Å, 1 Zn at 2.14 Å and 1 Sn at 2.16 Å, where S had 1 Sn at 2.37 Å, 1 Zn at 2.38 Å and 2 Ba at 3.23 Å (of which 2 Ba are now 3.65 Å away), and lies 0.3 Å off the site, and one S atom has moved 2.8 Å towards the defect's site.", "At a charge of +3, DD-RSH-CAM leaves a force of 2.4 eV/Å, net of any in the perfect cell, on an atom, so that state might gain up to some tenths of an eV by relaxing.", "That near the valence-band top, and at so high a charge, (+3/+2) may not lie in the gap at all, given the error of the correction for the cell's size.", "In the study in r²SCAN, the last hole at a charge of +3 is bound hardly more deeply, if at all, than one that traps itself in the perfect crystal, which gains 0.15 eV with its self-interaction avoided. So it may belong or pass to the host, and that charge may not be stable."]}, "run_times": {"this_property": ["Our DFT code, r²SCAN DFPT permittivity and Born charges with their ground state (56 atoms, 16 k-points, further k-points of its own for the field's response): 2.2 min on 16 vCPUs (Intel Xeon).", "Our DFT code, RPA@r²SCAN dielectric matrix at one q-point with its ground state (56 atoms, 1 k-point, 6,190 empty bands, 100 eV screening cutoff): 16 min on 16 vCPUs (Intel Xeon).", "Our DFT code, DD-RSH-CAM single point (56 atoms, 4 k-points): 8.8 min on 32 vCPUs (Intel Xeon).", "Our DFT code, r²SCAN single point, 2 runs (56 atoms): 15 s (2×2×2 k-mesh) and 43 s (3×3×3 k-mesh) on 16 vCPUs (AMD EPYC).", "Our DFT code, r²SCAN single point with band energies, 2 runs (56 atoms, 2×2×2 k-mesh): 27 s (bands at 4 k-points) and 60 s (bands at 35 k-points) on 16 vCPUs (AMD EPYC).", "Our DFT code, HSE06 single point with band energies (56 atoms, 4 k-points, bands at 1 k-point): 11 min on 32 vCPUs (Intel Xeon).", "Our DFT code, r²SCAN single point with band energies (56 atoms, 3×3×3 k-mesh, bands at 4 k-points): 83 s on 16 vCPUs (Intel Xeon).", "Our DFT code, r²SCAN DFPT Γ-point phonons, permittivity and Born charges with their ground state (56 atoms, 16 k-points, further k-points of its own for the field's response): 20 min on 16 vCPUs (Intel Xeon).", "pydefect, finite-size charge corrections, 27 runs: 2 to 3 s each on 4 vCPUs, summing to 56 s.", "Its runs, timed or not, include those on the perfect crystal, and the semilocal search for the defect's structures."]}}